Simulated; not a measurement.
{"step": "CH3OH* + O* → CH3O* + OH*", "face": "Mo(321)", "about": "Part of a network of reactions for the thermal atomic layer deposition of Mo on itself. The slab was cut from the crystal at rev-vdW-DF2's lattice (a = 3.149 Å), and is 8.2 Å thick, with its lowest 45% of atoms held. It has narrow (110) terraces, between close-packed steps. In rev-vdW-DF2's tests of this slab with Cl, CO and an adatom, a finer k-mesh than the energies' moved an energy of adsorption by up to 0.02 eV (0.9%), a wider cell (where the site was the same) by 0.010 eV (0.5%), and more held layers by 0.007 eV (0.4%), where the percentages are of those energies' mean size.", "method": "Plane-wave PAW DFT in our DFT code. rev-vdW-DF2 made the structures and vibrations, from starts that learned potentials proposed, and r²SCAN+rVV10, optB88-vdW and RPBE are single points on those structures. optB88-vdW is close kin to rev-vdW-DF2, so their agreement shows little, and RPBE has no dispersion, so it binds large fragments too weakly. A star marks what is adsorbed. Each fragment is alone in its cell on a clean face, where a film that grows is crowded and rough. Energies are electronic, with no zero-point energy unless they say so. The slab is Mo66, with its lowest 30 atoms held, in a cell of 1.11 nm² by 25 Å, with a dipole correction. Its k-mesh is 2×2 shifted for structures and 3×3 for energies, which are extrapolated from a Gaussian smearing of 0.2 eV. Each energy had a search for lower electronic states. rev-vdW-DF2's also tested for a magnet, and the other methods have spin only where it found one. Wavenumbers are with the slab held still, so by the reduced mass the stretch of a bond to one of its atoms is too low, by up to about half where that atom is much the lighter. Reactants and products are each at their lowest found, and apart, from runs that aren't among those timed here. Atoms count as bonded within 1.22 times the sum of their covalent radii plus 0.1 Å, and hollows of different stacking aren't told apart.", "search": "The learned potential PET-MAD began 18 scans and 40 guesses with the bonds half made, and refined the lowest, which it also tried at 24 other places. Another learned potential climbed from 32 copies of the lowest tops. DFT tried 2 of the lowest paths, and a lower one may exist. Moves between sites and conformers are taken to be faster than the step. One calculator jumped between all these structures, which is the likely cause of any warning on its trajectory's energy.", "known_errors": ["Against 15 barriers of small molecules on Ru, Rh, Ir and NiAl, derived from measurements (three are those of functionals that match molecular beams, one of them RPBE), the mean absolute error was 0.41 eV (46% of the mean size) in rev-vdW-DF2, 0.50 (55%) in r²SCAN+rVV10, 0.35 (39%) in optB88-vdW and 0.16 (18%) in RPBE. On average rev-vdW-DF2 put the 7 from the gas 0.56 eV (77%) too low, the 5 splittings on the surface 0.29 eV (31%) too low and the 3 recombinations 0.28 eV (22%) too high. In rev-vdW-DF2, 29 differences between them of over 0.2 eV (0.87 on average) were 58% off, and 86% had the right sign. So rev-vdW-DF2 missed our pass mark (0.2 eV and 25%, with differences under 50% off and 85% right in sign). RPBE met it. Trends between faces are barely tested. No measured case had a halogen, a precursor or a large ligand, or was on Mo or a silicide.", "A random 162 steps were searched again on PET-MAD alone, about three times as hard and from another seed. In rev-vdW-DF2 its top was over 0.1 eV lower (about 14% of a typical barrier) in 24, and that much higher in 11. Only 10 of the lower ones were converged saddles that lead to the products, and those were at most 0.5 eV lower.", "As a test of the program alone, VASP made r²SCAN+rVV10 single points on the same structures for 1099 steps of smaller fragments without spin. Its barriers differed from our DFT code's by a mean 0.004 eV (0.6% of their mean size), and by at most 0.03."], "outcome": "In DFT a rough band between a minimum of the reactants and one of the products showed no saddle above both, so the top is the highest minimum on it.", "top_above_the_reactants_eV": {"rev-vdW-DF2": -0.1, "r²SCAN+rVV10": -0.05, "optB88-vdW": -0.11, "RPBE": 0.1, "range": "0.21 eV, of values near zero (0.06 eV without RPBE)"}, "reaction_energy_eV": {"rev-vdW-DF2": -0.95, "r²SCAN+rVV10": -1.02, "optB88-vdW": -1.0, "RPBE": -1.03, "range": "0.08 eV, 8% of their mean size (0.07 eV without RPBE)", "signs": "agree"}, "rates": {"about": "By transition-state theory, at kT/h over the highest in free energy of the top and the two sides, with no tunnelling, diffusion or count of equivalent paths. Where two fragments meet, a constant is per site, and is to be multiplied by both coverages. The adsorbate's atoms vibrate harmonically on a rigid slab, with imaginary modes and those under 50 cm⁻¹ raised to that, which understates the entropy of what is loosely bound.", "°C": [200, 300, 400], "forward": {"rev-vdW-DF2_zero_point_change_to_the_top_eV": -0.03, "rev-vdW-DF2_prefactor_over_the_top_at_300_°C_per_s": "3.1e+12", "log10_rate_constant_per_s": {"rev-vdW-DF2": [13.0, 13.1, 13.1], "r²SCAN+rVV10": [13.0, 13.1, 13.1], "optB88-vdW": [13.0, 13.1, 13.1], "RPBE": [11.7, 11.9, 12.0], "range": [1.3, 1.2, 1.1], "range_without_RPBE": [0.0, 0.0, 0.0]}}, "backward": {"rev-vdW-DF2_zero_point_change_to_the_top_eV": -0.02, "rev-vdW-DF2_prefactor_over_the_top_at_300_°C_per_s": "2.8e+12", "log10_rate_constant_per_s": {"rev-vdW-DF2": [2.7, 4.6, 5.9], "r²SCAN+rVV10": [2.0, 4.0, 5.3], "optB88-vdW": [2.2, 4.1, 5.5], "RPBE": [0.6, 2.6, 4.1], "range": [2.1, 2.0, 1.8], "range_without_RPBE": [0.7, 0.6, 0.6]}}}, "in_rev-vdW-DF2": {"apart": {"CH3OH*": "O to 2 Mo", "O*": "O to 3 Mo", "CH3O*": "O to 2 Mo", "OH*": "O to 2 Mo"}, "along_the_path": {"before": {"eV_against_the_top_on_the_structures_mesh": 0.0, "parting_O5–H6_Å": 1.08, "forming_H6–O7_Å": 1.41, "bonded": "O to 2 Mo; O to 3 Mo"}, "top": {"eV_against_the_top_on_the_structures_mesh": 0.0, "parting_O5–H6_Å": 1.08, "forming_H6–O7_Å": 1.41, "bonded": "O to 2 Mo; O to 3 Mo"}, "after": {"eV_against_the_top_on_the_structures_mesh": -0.28, "parting_O5–H6_Å": 2.37, "forming_H6–O7_Å": 0.98, "bonded": "O to 2 Mo; O to 3 Mo"}}, "at_the_top": {"bonds_to_the_slab_Å": {"O5–Mo(s)": [2.29, 2.32], "O7–Mo(s)": [2.07, 2.09, 2.17]}, "own_bonds_Å": {"C1–H2": 1.1, "C1–H3": 1.1, "C1–H4": 1.1, "C1–O5": 1.45, "O5–H6": 1.08}, "bader_charge_e": -1.15, "bader_charges_e": {"C1": 0.43, "H2": 0.04, "H3": 0.04, "H4": 0.04, "O5": -1.17, "H6": 0.63, "O7": -1.16}, "work_function_eV": {"clean": 4.45, "with_it": 3.81}, "d_band_centre_of_the_bonded_atoms_when_clean_eV": -0.19, "largest_move_of_a_slab_atom_Å": 0.1, "wavenumbers_cm-1": "79 117 129 179 241 300 344 359 461 946 1100 1130 1137 1302 1419 1438 1442 1818 2944 3027 3045", "structure_Å": "C1 0.00 0.00 2.98; H2 -0.76 -0.74 3.26; H3 0.98 -0.31 3.35; H4 -0.27 0.99 3.37; O5 0.04 0.06 1.53; H6 0.71 0.83 1.16; O7 1.40 1.72 0.30; Mo(s) -1.75 0.22 0.06; Mo(s) 0.36 -1.64 0.02; Mo(s) 0.34 1.03 -1.47; Mo(s) 1.30 3.53 -0.68; Mo(s) 3.24 1.55 -0.67"}}, "notes": ["Another path has a saddle in rev-vdW-DF2, at +0.23 eV from this top.", "In rev-vdW-DF2, r²SCAN+rVV10, optB88-vdW the top lies below the reactants or the products, so the barrier is only the rise to the higher of those."], "notes_on_the_results": {"doubts": ["The minimum just before the top, with the reactants side by side, lies 0.16 eV below them apart, so the barrier from there is that much higher."]}, "run_times": ["a search for a fragment's poses with the learned potential PET-MAD (72 atoms): 202 s on 16 vCPUs (Intel Xeon).", "a search for a step's saddles with the learned potential PET-MAD (73 atoms): 861 s on 16 vCPUs (AMD EPYC).", "rev-vdW-DF2 search for a saddle and its ends in our DFT code, with the learned potential PET-MAD choosing the steps (73 atoms): 1,658 s on 16 vCPUs (Intel Xeon).", "rev-vdW-DF2 relaxation of a slab in our DFT code (66 atoms): 29 s on 16 vCPUs (AMD EPYC).", "rev-vdW-DF2 single point on a slab in our DFT code, with a search for lower electronic states, 3 runs (66 to 73 atoms): 16 to 466 s each on 16 vCPUs (AMD EPYC, Intel Xeon).", "r²SCAN+rVV10 single point on a slab in our DFT code, with a search for lower electronic states, 2 runs (66 to 73 atoms): 117 to 163 s each on 16 vCPUs (AMD EPYC).", "optB88-vdW single point on a slab in our DFT code, with a search for lower electronic states, 2 runs (66 to 73 atoms): 36 to 80 s each on 16 vCPUs (AMD EPYC).", "RPBE single point on a slab in our DFT code, with a search for lower electronic states, 2 runs (66 to 73 atoms): 34 to 106 s each on 16 vCPUs (AMD EPYC, Intel Xeon).", "searches for saddles and their ends with a learned potential, and not DFT (73 atoms): 35 s on one shared H100.", "rev-vdW-DF2 force constants of an adsorbate by finite differences in our DFT code, 2 runs (73 atoms): 222 to 578 s each on 16 vCPUs (AMD EPYC)."]}